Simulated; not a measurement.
{"formula": "WMoO4", "space_group": "Cmmm", "property": "band gap", "method": {"name": "HSE06, without phonons or spin–orbit coupling", "program": "dft", "known_error": "In our one test on a magnet of a 4d or 5d metal HSE06's gap was about 2 eV wider than the measured one, and in 44 magnetic insulators of 3d metals it missed by 0.7 eV on average."}, "notes": ["The least direct gap is taken within one spin.", "HSE06's band edges were sought on its k-mesh, at points where the ground state's bands lie at or near their edges, and where its own levels pointed to a narrower gap. So a place that symmetry doesn't fix is usually taken from those bands, and is only rough.", "Spin–orbit coupling, which is left out, may change this gap.", "An atomic sphere holds only a third to three quarters of a 4d or 5d ion's spin.", "Coordinates of k are in the reciprocal axes of the conventional cell.", "The remaining notes are on the crystal's structure and ground state.", "The gap in r²SCAN+U may be too narrow, but a U on Mo or W can also open a gap in a crystal that is really a metal.", "The magnetic orders were compared without spin–orbit coupling, which is strong on W, and can change which is lowest.", "r²SCAN+U can choose the wrong magnetic order, or give one to a crystal that really has none."], "caution": "Some of these results are doubtful; see the notes after them.", "values": {"band_gap_eV": 0.25, "gap_type": "indirect", "valence_top_at": "near k = (0.86, 0, 0)", "conduction_bottom_at": "Γ", "least_direct_gap_eV": 0.34, "least_direct_gap_at": "zone-boundary point k = (0, 1, 0)", "band_gap_with_spin_orbit_eV": null, "sizes_of_the_largest_moments_within_atomic_spheres_μB": {"Mo": 1.72, "W": 0.53}}, "structure": {"cell": {"a": 6.56, "b": 6.687, "c": 3.222}, "sites": [["W", "2a", 0, 0, 0], ["Mo", "2c", 0.5, 0, 0.5], ["O", "4g", 0.2915, 0, 0], ["O", "4j", 0, 0.1844, 0.5]], "relaxed_in": "r²SCAN+U (U = 3 eV on W and 2.7 eV on Mo)", "starting_structure": "a calculated one from the Alexandria database"}, "ground_state": {"method": "r²SCAN+U", "program": "dft", "energy_above_hull_meV_per_atom": 0, "band_gap_eV": 0.43, "band_gap_with_spin_orbit_eV": 0.42, "magnetic_order": "ferromagnetic"}, "notes_on_the_results": {"notes": ["Both edges belong to the majority spin.", "HSE06 can hold up moments and open a false gap in a compound of a 4d or 5d metal that is really a metal, as many ruthenates and molybdates are.", "HSE06 with spin–orbit coupling isn't set up here for magnets. The change that the coupling makes in r²SCAN+U would leave a gap of 0.24 eV, but what it does to this partly filled shell there needn't hold in HSE06.", "The remaining notes are on the crystal's structure and ground state.", "A U works against bonds between atoms of Mo or W, and favours moments in their place: in our tests with r²SCAN, it removed the pairs of MoO₂'s measured structure, and took the real La₂Mo₂O₇ from 9 to 67 meV per atom above the hull. Here such atoms have moments and lie near enough to bond, so those moments, the structure and any gap may be false, and the crystal may seem more stable than it is."]}, "run_times": {"this_property": ["HSE06 single point with band energies, 4 runs (6 atoms, 147 k-points, bands at 5 k-points, spin-polarised): 38 to 50 s each on 16 vCPUs, summing to 2.8 min.", "PBEsol+U single point, 2 runs (6 atoms, 45 k-points, spin-polarised): 2 to 6 s each on 4 vCPUs.", "PBEsol+U search for the lowest filling of the orbitals (6 atoms, 45 k-points, spin-polarised, light settings): 5 s on 4 vCPUs (AMD EPYC).", "Together these used 46 vCPU-minutes."]}}